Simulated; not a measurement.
{"material": "amorphous Ba₀.₈Zr₀.₂O₁.₂ on monolayer WSe₂", "family": "amorphous insulators on monolayer channels", "design": {"channel": "WSe2", "host": "Ba", "guest": "Zr", "share": 0.2, "nitrogen": 0}, "what": "one cell of amorphous Ba₀.₈Zr₀.₂O₁.₂", "formula": "Ba32Zr8O48", "method": "Quenched from the melt with the learned potential PET-MAD, which also gave the vibrations, and relaxed with its cell in r²SCAN (our DFT code). The gap with vibrations is from one snapshot, so its difference from the gap at rest is noisy. A gap is at Γ. It passes over one filled level for every 20 anions, and up to as many empty ones that are spread over fewer than ten atoms. Our DFT code is version 0.2.0, and VASP is version 6.6.1, in our patched build r10. PET-MAD gives forces in two ways, as the gradient of its energy and by a quicker direct prediction, which needn't agree with it. This cell was quenched with the gradient, and the glasses in the method's own check against measurements with the direct forces. The optical permittivity is from r²SCAN in VASP.", "check_against_measurements": {"summary": "This method failed its check, against 20 barriers for holes by photoemission on MoS₂ and WS₂ of one or more layers. A change of insulator was 1.31 eV off (root mean square), where 0.5 was allowed and predicting no change gives 1.28. The values were 1.0 eV off, and the worst, one each of TiO₂ and ZnO, 2.5 eV. Three changes of channel on silica were 0.95 eV off, against 0.57. Six conduction edges by internal photoemission were from 0.4 eV too low to 1.4 eV too high. These figures are from before hydrogen was tethered to the anions in the melt. The channel's gap, which the barrier for electrons subtracts, is unchecked, as are the density, the permittivity and the bonds.", "properties": {}}, "caveats": ["By our own rule, a cell is partly crystallised if its cations' strongest Bragg peak is over half a perfect crystal's. Glassy ones have 0.15 to 0.4 of it, and some lie between.", "The hybrid's gaps of these glasses can miss those of real films by about 2 eV either way. Silica's is 9.9 eV against a measured 8.9 (Afanas'ev and Stesmans, 2000)."], "quench_ps": 13.8, "partly_crystallised": false, "density_g_cm3": 5.01, "optical_permittivity_zz": 3.492, "gap_ev": {"r2scan": 2.648, "hse06": 3.526, "dielectric_dependent_pbe0": 4.542, "dielectric_dependent_pbe0_with_vibrations": 4.548}, "cations": {"Ba": {"anions_around": 5.188, "median_bond_angstrom": 2.666}, "Zr": {"anions_around": 4.75, "median_bond_angstrom": 2.023}}, "largest_force_left_ev_angstrom": 0.055, "structure_from_learned_potential": {"lattice_angstrom": [[12.495, 0.0, 0.0], [0.0, 12.495, 0.0], [0.0, 0.0, 12.495]], "sites_fractional": [["O", 0.2299, 0.0504, 0.8871], ["O", 0.2479, 0.5677, 0.0927], ["O", 0.0554, 0.4697, 0.5058], ["Ba", 0.4592, 0.8255, 0.7767], ["O", 0.4342, 0.2266, 0.7129], ["Ba", 0.0571, 0.0854, 0.0094], ["O", 0.0407, 0.5751, 0.9057], ["O", 0.299, 0.3527, 0.4607], ["Zr", 0.7234, 0.1871, 0.4019], ["Ba", 0.7455, 0.2348, 0.069], ["O", 0.3618, 0.4161, 0.937], ["Zr", 0.181, 0.9258, 0.7924], ["O", 0.8116, 0.3686, 0.3799], ["Ba", 0.5762, 0.7177, 0.0572], ["O", 0.8485, 0.7087, 0.062], ["Ba", 0.458, 0.2851, 0.3034], ["Zr", 0.7978, 0.7656, 0.1993], ["O", 0.0366, 0.9193, 0.8954], ["Ba", 0.6392, 0.9031, 0.5365], ["Ba", 0.5166, 0.6422, 0.3735], ["O", 0.9991, 0.4521, 0.2588], ["O", 0.9147, 0.804, 0.2969], ["O", 0.2953, 0.3517, 0.1869], ["O", 0.7187, 0.897, 0.1565], ["O", 0.2068, 0.7949, 0.1385], ["Ba", 0.5712, 0.419, 0.8855], ["O", 0.2812, 0.6737, 0.3386], ["Ba", 0.6745, 0.9736, 0.9479], ["O", 0.4511, 0.5836, 0.1584], ["O", 0.3903, 0.0934, 0.1721], ["O", 0.4339, 0.8041, 0.1935], ["Ba", 0.8175, 0.5655, 0.9139], ["O", 0.1996, 0.4346, 0.687], ["Ba", 0.0113, 0.5413, 0.6966], ["Ba", 0.8976, 0.9656, 0.7619], ["Zr", 0.1664, 0.3534, 0.5469], ["O", 0.2376, 0.7882, 0.8591], ["O", 0.6384, 0.2332, 0.5278], ["Ba", 0.6168, 0.1557, 0.7278], ["Zr", 0.3184, 0.6927, 0.1871], ["O", 0.6532, 0.2131, 0.2627], ["Ba", 0.013, 0.4158, 0.056], ["Ba", 0.039, 0.0888, 0.5302], ["Ba", 0.1154, 0.8547, 0.3112], ["O", 0.8607, 0.1339, 0.9162], ["O", 0.4703, 0.9669, 0.4618], ["Ba", 0.0537, 0.7531, 0.0085], ["Ba", 0.6584, 0.6369, 0.6793], ["Ba", 0.7881, 0.3772, 0.5966], ["O", 0.0753, 0.0106, 0.1995], ["Ba", 0.9019, 0.5791, 0.4067], ["Ba", 0.6795, 0.4506, 0.2284], ["Ba", 0.3453, 0.0975, 0.5734], ["O", 0.8739, 0.3919, 0.7871], ["O", 0.605, 0.1625, 0.9373], ["Ba", 0.4282, 0.1944, 0.0065], ["O", 0.0908, 0.2724, 0.4005], ["Ba", 0.3268, 0.9325, 0.0466], ["Ba", 0.2087, 0.1391, 0.2783], ["Zr", 0.9532, 0.3065, 0.3212], ["Ba", 0.1912, 0.4769, 0.3178], ["Ba", 0.8777, 0.0276, 0.2478], ["Ba", 0.2467, 0.2642, 0.8037], ["Ba", 0.4749, 0.3859, 0.5761], ["O", 0.6496, 0.9451, 0.7389], ["O", 0.8869, 0.1659, 0.3977], ["O", 0.9062, 0.1647, 0.6867], ["Ba", 0.2391, 0.5763, 0.8699], ["O", 0.6239, 0.4433, 0.6953], ["Ba", 0.537, 0.983, 0.2657], ["O", 0.0594, 0.2678, 0.9013], ["O", 0.5025, 0.8813, 0.9618], ["O", 0.0701, 0.9379, 0.6744], ["O", 0.9424, 0.2343, 0.1788], ["Ba", 0.3302, 0.8342, 0.4996], ["O", 0.6092, 0.6179, 0.8828], ["O", 0.8371, 0.5861, 0.5955], ["O", 0.5386, 0.4513, 0.3839], ["O", 0.3121, 0.9302, 0.6869], ["Zr", 0.9251, 0.2461, 0.8197], ["O", 0.5163, 0.732, 0.5649], ["O", 0.515, 0.3632, 0.1065], ["Zr", 0.3751, 0.4516, 0.0938], ["O", 0.1669, 0.2125, 0.6216], ["O", 0.2052, 0.9992, 0.4257], ["O", 0.7896, 0.4231, 0.0395], ["O", 0.7102, 0.0299, 0.3928], ["O", 0.7052, 0.6578, 0.2712]]}, "structure_after_r2scan": {"lattice_angstrom": [[12.465, -0.03, 0.065], [-0.03, 12.542, -0.21], [0.065, -0.21, 12.497]], "sites_fractional": [["O", 0.2333, 0.0558, 0.8931], ["O", 0.2431, 0.5544, 0.102], ["O", 0.0572, 0.4751, 0.5089], ["Ba", 0.4535, 0.8317, 0.7719], ["O", 0.4399, 0.2288, 0.7143], ["Ba", 0.0566, 0.0973, 0.0112], ["O", 0.0411, 0.5813, 0.9079], ["O", 0.3018, 0.3614, 0.4612], ["Zr", 0.7256, 0.186, 0.3994], ["Ba", 0.7435, 0.233, 0.0673], ["O", 0.3613, 0.4159, 0.9358], ["Zr", 0.1808, 0.9332, 0.7941], ["O", 0.8089, 0.3594, 0.3791], ["Ba", 0.5722, 0.7199, 0.0598], ["O", 0.8499, 0.6996, 0.0684], ["Ba", 0.4571, 0.2816, 0.2961], ["Zr", 0.7956, 0.76, 0.2041], ["O", 0.0355, 0.9279, 0.8947], ["Ba", 0.6412, 0.901, 0.5332], ["Ba", 0.5117, 0.6388, 0.3767], ["O", 0.9946, 0.451, 0.2634], ["O", 0.913, 0.8044, 0.299], ["O", 0.2934, 0.3423, 0.1831], ["O", 0.7156, 0.887, 0.1575], ["O", 0.2029, 0.7816, 0.1347], ["Ba", 0.5678, 0.417, 0.8824], ["O", 0.2747, 0.6741, 0.3409], ["Ba", 0.6724, 0.9704, 0.9465], ["O", 0.4482, 0.5796, 0.1587], ["O", 0.3908, 0.092, 0.1735], ["O", 0.4267, 0.8018, 0.1956], ["Ba", 0.8155, 0.5593, 0.9158], ["O", 0.2002, 0.4414, 0.69], ["Ba", 0.0127, 0.5481, 0.6991], ["Ba", 0.8965, 0.9738, 0.7608], ["Zr", 0.1689, 0.3608, 0.5472], ["O", 0.2374, 0.7961, 0.8559], ["O", 0.6413, 0.2327, 0.5277], ["Ba", 0.6213, 0.1537, 0.726], ["Zr", 0.3146, 0.686, 0.1895], ["O", 0.652, 0.203, 0.2614], ["Ba", 0.0144, 0.4252, 0.0583], ["Ba", 0.0411, 0.0936, 0.5297], ["Ba", 0.1145, 0.8523, 0.3098], ["O", 0.8616, 0.1401, 0.913], ["O", 0.4724, 0.9654, 0.4629], ["Ba", 0.0458, 0.7639, 0.0064], ["Ba", 0.6574, 0.6409, 0.6851], ["Ba", 0.7916, 0.3798, 0.5962], ["O", 0.0772, 0.0013, 0.1914], ["Ba", 0.9031, 0.5809, 0.4095], ["Ba", 0.6817, 0.4491, 0.2294], ["Ba", 0.3466, 0.0999, 0.5715], ["O", 0.8755, 0.3952, 0.7861], ["O", 0.6043, 0.1566, 0.9331], ["Ba", 0.4231, 0.1834, 0.0013], ["O", 0.0922, 0.2775, 0.399], ["Ba", 0.3203, 0.9252, 0.0514], ["Ba", 0.2067, 0.1362, 0.2752], ["Zr", 0.9539, 0.3031, 0.3196], ["Ba", 0.1907, 0.4731, 0.317], ["Ba", 0.8775, 0.0224, 0.2433], ["Ba", 0.2492, 0.271, 0.8013], ["Ba", 0.4828, 0.3793, 0.5716], ["O", 0.6575, 0.9444, 0.7381], ["O", 0.8905, 0.163, 0.3937], ["O", 0.9095, 0.169, 0.6858], ["Ba", 0.2386, 0.5792, 0.8763], ["O", 0.6258, 0.4469, 0.6941], ["Ba", 0.5377, 0.9816, 0.266], ["O", 0.0613, 0.2752, 0.9008], ["O", 0.5, 0.8812, 0.963], ["O", 0.0729, 0.9474, 0.6748], ["O", 0.9474, 0.2299, 0.176], ["Ba", 0.3283, 0.8363, 0.4976], ["O", 0.6117, 0.616, 0.887], ["O", 0.8368, 0.5877, 0.599], ["O", 0.5415, 0.4505, 0.3814], ["O", 0.3117, 0.9378, 0.6863], ["Zr", 0.927, 0.2521, 0.8202], ["O", 0.5137, 0.7347, 0.5699], ["O", 0.5146, 0.3589, 0.1048], ["Zr", 0.3737, 0.4446, 0.0939], ["O", 0.1711, 0.2202, 0.6174], ["O", 0.2066, 0.0013, 0.4229], ["O", 0.7944, 0.4175, 0.0391], ["O", 0.713, 0.0278, 0.3922], ["O", 0.7041, 0.6548, 0.2787]]}, "run_times": ["r²SCAN and HSE06 on the channel in our DFT code, 2 runs (3 to 12 atoms): 24 to 45 s each on 16 vCPUs (AMD EPYC, Intel Xeon).", "melt and quench of the film with PET-MAD, 16 runs (122 atoms): 1,256 to 3,727 s each on 4 vCPUs (AMD EPYC).", "relaxation of the sheet on the film with PET-MAD and D3, 16 runs (158 atoms): 261 to 761 s each on 4 vCPUs (AMD EPYC, Intel Xeon).", "r²SCAN+rVV10 relaxation of the stack in our DFT code, 16 runs (158 atoms): 106 to 368 s each on 16 vCPUs (AMD EPYC, Intel Xeon).", "melt, quench and vibrations of the glass with PET-MAD, on its energy's gradient, 6 runs (88 atoms): 2,381 to 2,729 s each on 4 vCPUs (AMD EPYC).", "r²SCAN relaxation of the glass in our DFT code, 6 runs (88 atoms): 186 to 476 s each on 16 vCPUs (AMD EPYC, Intel Xeon).", "levels of the glass in our DFT code, once with HSE06 and twice with dielectric-dependent PBE0, 6 runs (88 atoms): 244 to 349 s each on 16 vCPUs (AMD EPYC)."]}